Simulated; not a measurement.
{"formula": "MgPd4Pt2", "space_group": "C2/m", "property": "orbital make-up of the electronic states", "method": {"name": "r²SCAN, with Löwdin's projections of the states", "program": "our DFT code", "known_error": "In our tests on 61 crystals, our DFT code and VASP agreed within 0.05 eV on a centre and 1 point on a share nine times in ten, but another choice of orbitals often changes a share by 10 to 60% of itself, and typically moves a centre by 0.1 eV, or by 0.3 for an early metal's d and 0.7 for a metal's p."}, "notes": ["Our DFT code projects the states on free atoms' orbitals, made orthogonal by Löwdin's method, and our own script averages over energy, so counts and shares are approximate.", "A shell's centre is the mean energy of the middle 80% of its filled states, over all its element's atoms, and its marks are the means around their 10% and 90% points. Its count includes its share of the bonds, so a formally empty shell has one too.", "Energies are from the Fermi level, and states are counted down to −12 eV. A shell may have gaps between its marks, so its centre is a mean and needn't be a level. Weight in a distant band can pull a mark far out, and the centre too.", "Densities of states are of both spins, and are converged to about 5%, except beside narrow peaks and in dips. Those at the Fermi level are averaged over about 0.1 eV, so beside a steep edge they take in its tail.", "The rest of the states lies in shells that aren't named, such as most elements' outer s, or in no orbital, as between the atoms. Most metals' empty p shells aren't projected on, so their neighbours' counts and shares take in part of that weight.", "These states are calculated without spin–orbit coupling, which would split Pt 5d."], "structure": {"cell": {"a": 8.711, "b": 3.907, "c": 6.286, "beta": 98.99}, "sites": [["Mg", "2a", 0, 0, 0], ["Pd", "4i", 0.2868, 0, 0.8595], ["Pd", "4i", 0.4294, 0, 0.287], ["Pt", "4i", 0.1433, 0, 0.4275]], "relaxed_in": "r²SCAN", "starting_structure": "a calculated one from the Alexandria database"}, "values": {"filled_shells": {"Pd 4d": {"electrons_per_atom": 9.4, "centre_eV": -2.61, "lower_mark_eV": -4.8, "upper_mark_eV": -0.6}, "Pt 5d": {"electrons_per_atom": 9.0, "centre_eV": -3.01, "lower_mark_eV": -5.2, "upper_mark_eV": -0.6}}, "states_at_the_fermi_level_per_eV_per_atom": 1.07, "mean_states_per_eV_per_atom_in_ranges_from_the_fermi_level": {"−1.5 to 0 eV": 1.47, "−0.3 to 0 eV": 1.25, "0 to 0.3 eV": 0.75, "0 to 1.5 eV": 0.39}, "shares_at_the_fermi_level_percent": {"Pd 4d": 58, "Pt 5d": 35, "the rest": 7}, "states_at_the_fermi_level_per_eV_per_atom_of_its_element": {"Pd 4d": 1.08, "Pt 5d": 1.29}}, "ground_state": {"method": "r²SCAN", "program": "our DFT code", "energy_above_hull_meV_per_atom": 36, "magnetic_order": "none"}, "notes_on_the_results": {"notes": ["Within 1.5 eV of the Fermi level the density of states, per eV and atom and averaged over about 0.1 eV, is highest (1.83) at −1.40 eV. Within 1.5 eV of the Fermi level it is lowest (0.25) at +0.70 eV."]}, "run_times": {"this_property": ["Our DFT code, r²SCAN single point with density of states (7 atoms, 600 k-points, 3,564-point k-mesh for the density of states): 35 s on 16 vCPUs (AMD EPYC)."]}}